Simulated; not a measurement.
{"material": "amorphous Ni₅₀W₅₀", "nominal_atomic_percent": {"Ni": 50.0, "W": 50.0}, "how_its_cells_were_made": "The learned potential PET-MAD-S 1.6 cooled 6 melts of about 100 atoms (starting temperature 2100 to 2600 K) at 16 to 20 K/ps, with its pressure corrected to DFT's, to 45% of their starting temperature, and then to 300 K in a few ps. VASP, in r²SCAN at one k-point, without spin, then relaxed each glass's atoms and volume at 0 K. So fast a quench leaves more disorder than a real glass has, and the composition may really crystallise or unmix.", "cells": 6, "density": {"method": "The volume that VASP's r²SCAN gave after the learned potential's quench.", "known_error": "Against 31 measured amorphous metals it was 3% high on average, and its root-mean-square error in a change was 9%.", "g_per_cm3": 15.1}, "resistivity": {"method": "Calculated by the Kubo–Greenwood formula, in r²SCAN without spin, by our plane-wave PAW DFT code, at 500 eV on a shifted 3×3×3 mesh. The formula's delta function is broadened to a half-width of 0.1 eV at 1/e of its height. The cells' conductivities are averaged over the axes and then over the cells. The structure is VASP's relaxed one, with no thermal motion, so the temperature enters only by the Fermi function. Spin–orbit coupling, localisation beyond the cell, and a real sample's impurities, voids and surfaces are left out.", "known_error": "It narrowly missed our bar on 93 measured amorphous metals with under 40% of Mn, Fe and Co. It was about 10% low on average, and the root-mean-square error of the logarithm was 26% (32% among films), against 53% for one constant. By a split made afterwards, the 71 that are based on transition metals give 21% against 28%, with 83% of clearly different pairs in the right order, where our bar is 85%. All ten that measure over 300 µΩ cm came out at 0.4 to 0.7 of that. Only one of the 93 held nitrogen, and none was a boride or phosphide of an early transition metal.", "numerical_tests": "In tests on other cells, a 4×4×4 mesh moved seven resistivities by −2 to +7%. In PBEsol, 200 atoms moved three glasses' by about 1%, and raised a better conductor's by 19%. Our own sum on VASP's matrix elements agreed within 3% in three cells, in r²SCAN and PBEsol.", "cautions": ["Some of these results are doubtful; see the notes after them."], "at_300_k_microohm_cm": 136.0, "its_standard_error_over_the_cells": 2.0, "by_cell_microohm_cm": {"1": 130.0, "2": 134.0, "3": 141.0, "4": 142.0, "5": 139.0, "6": 134.0}, "at_other_broadenings_microohm_cm": {"0.05 eV": 138.0, "0.2 eV": 134.0, "0.4 eV": 131.0}, "notes_on_the_results": {"cautions": ["In cells 2 and 5, the program found no broadening at which the conductivity is level at 300 K.", "Among the checked alloys that were calculated at 100 to 200 µΩ cm, one constant did as well as this method (22%), so a small difference from another such alloy may not be real."]}}, "thermal_conductivity": {"method": "The electrons' part is from the same Kubo–Greenwood sums, in r²SCAN without spin, by our plane-wave PAW DFT code. The vibrations' part is by the harmonic theory of Allen and Feldman, in r²SCAN without spin, by our plane-wave PAW DFT code. That relaxed the atoms of cells 1 and 2 again, and found the force constants by perturbation theory, at 500 eV and Γ with the levels smeared by 0.2 eV. They were interpolated to 4×4×4 wavevectors, and the theory's delta function was given a standard deviation of 0.53 meV. The structure is frozen at every temperature. Anharmonicity and the long free paths of sound waves are left out.", "known_error": "It failed our check on 17 totals from laboratories, with a root-mean-square error of the logarithm of 44%, against 42% for a guess from one resistivity for all. Without one paper's three Fe–Sn films, whose values are indirect, those are 27 and 39%. By a split made afterwards, the seven non-magnetic ones, all bulk glasses of Zr or Pd, give 9 and 15%, but are too few to judge by. The electrons' part has the resistivity's error. In five non-magnetic glasses the vibrations' part was 0.4 to 0.8 of what the measured total leaves after the Wiedemann–Franz law. Only room temperature was compared.", "cautions": ["Some of these results are doubtful; see the notes after them."], "total_at_300_k_w_per_m_k": 5.94, "electrons_part_at_300_k_w_per_m_k": 5.36, "their_lorenz_number_v2_per_k2": 2.44e-08, "vibrations_part_at_300_k_w_per_m_k": 0.57, "total_by_temperature_w_per_m_k": {"100 K": 2.26, "150 K": 3.22, "200 K": 4.14, "250 K": 5.04, "300 K": 5.94, "400 K": 7.74, "500 K": 9.55, "600 K": 11.4}, "notes_on_the_results": {"cautions": ["In cell 1, some interpolated modes away from Γ are imaginary, and are left out."]}}, "thermopower": {"method": "The same Kubo–Greenwood sums, in r²SCAN without spin, by our plane-wave PAW DFT code.", "known_error": "It isn't converged in the mesh or the broadening, and halving or doubling that flipped its sign in about a third of 270 alloys. In three papers' nine glasses, eight of them based on Ca or Ga, its sign was right, and its root-mean-square error was 4 µV/K, against 6 for guessing zero. It didn't follow their changes with composition.", "at_300_k_microvolt_per_k": 2.0, "its_standard_error_over_the_cells": 0.7, "at_other_broadenings_microvolt_per_k": {"0.05 eV": 2.0, "0.2 eV": 1.7}}, "density_of_states": {"method": "Our sums over the same levels, in r²SCAN without spin, by our plane-wave PAW DFT code, each broadened by exp(−x²/s²) with s = 0.15 eV, and counting both spins.", "known_error": "It wasn't checked against measurements. A measured Sommerfeld coefficient is larger than the bare one, by the electrons' coupling to vibrations and spins.", "at_the_fermi_level_per_ev_and_atom": 0.84, "bare_sommerfeld_coefficient_mj_per_k2_and_mole_of_atoms": 2.0, "by_depth_below_the_fermi_level_per_ev_and_atom": {"0.5 eV": 1.09, "1 eV": 1.34, "1.5 eV": 1.61, "2 eV": 1.68, "2.5 eV": 1.71, "3 eV": 1.82, "3.5 eV": 1.65, "4 eV": 1.18, "4.5 eV": 0.76, "5 eV": 0.82, "5.5 eV": 0.79, "6 eV": 0.36, "6.5 eV": 0.22, "7 eV": 0.11, "7.5 eV": 0.15, "8 eV": 0.06}}, "thermodynamics": {"method": "Our harmonic sums over the modes of cells 1 and 2, in r²SCAN without spin, by our plane-wave PAW DFT code, at constant volume and with no part for electrons or spins.", "known_error": "They weren't checked against measurements. They leave out anharmonicity, expansion, the glass transition and the configurational entropy.", "heat_capacity_j_per_g_k": {"100 K": 0.13, "150 K": 0.163, "200 K": 0.18, "250 K": 0.188, "300 K": 0.193, "400 K": 0.198, "500 K": 0.201, "600 K": 0.202}, "vibrational_entropy_at_300_k_j_per_k_and_mole_of_atoms": 34.2, "zero_point_energy_mev_per_atom": 31.2}, "run_times": ["r²SCAN ground state and Kubo–Greenwood sums in our DFT code, 6 runs (100 atoms): 256 to 312 s each on 16 vCPUs (AMD EPYC).", "r²SCAN relaxation, perturbation theory and Allen–Feldman sums in our DFT code, 2 runs (100 atoms): 899 to 918 s each on 16 vCPUs (AMD EPYC)."]}